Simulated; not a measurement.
{"material": "Sn(100) on MgTiO₃(0001) (ilmenite structure)", "family": "metal films on oxides and halides", "design": {"metal": "Sn(100)", "substrate": "MgTiO3(0001)"}, "interface": "Sn(100) on MgTiO₃(0001) (ilmenite structure)", "metal_structure": "β-tin", "model": "A clean film on a clean face, at 0 K. It is strained to a common cell with at least six of its atoms to a layer, and never to a smaller one or a multiple of that, even where the two lattices match, so it usually meets the face at many different sites. The work of adhesion is the work to part them, or twice the metal's surface energy if that is less. The contact angle follows from it by the Young–Dupré equation.", "method": "r²SCAN+rVV10 with PAW at 450 eV, in the DFT code. The learned potential PET-MAD searched for the face's reconstruction and the film's placing, and DFT relaxed the lowest that it found, with the ceramic's lower half held and the film's outer layers rigid. There is no dipole correction. Each material's crystal and surface energy, and an insulator's band edges, were calculated once beforehand, and aren't among this design's timed runs.", "check_against_measurements": {"summary": "The work of adhesion was compared with published wetting, mostly read at second hand (Harding 1970, Ogino 1973, Li 1992, Gladkikh 2015, and others). Nearly all is of liquid drops, whose works were divided by 0.78, the median ratio of the liquids' measured tensions to the calculated surface energies. On 46 pairs, changes were 0.73 J/m² off, against 0.84 for predicting none, but changes of substrate alone were no better than predicting none, and Fe, Co and Ni on silica came out about 1 J/m² too low. So the least change is supported only for a change of metal. A single contact angle, fitted to all pairs, does better, at 0.60. Pairs that reacted in the laboratory were left out, though some are allowed here, such as Ti on MgO. The angle was not scored, and the height and the barrier are unchecked. Three pairs that were found later, on Y₂O₃ and BaTiO₃, were missed by 0.4 to 0.6 J/m², and leave those figures nearly as they are. Only 16 of the listed crystals were compared, so the rest are unchecked, as are films of Sb, Bi and compounds.", "properties": {"work of adhesion": {"bar": "missed, with an error in a change of 0.73 J/m² where at most 0.45 was allowed, and 73% of signs right where 80% were needed", "least_change_taken_as_resolved": "0.8 J/m²"}}, "failed": {"a work of adhesion's change between two substrates": "an error in a change of 0.68 J/m², against a bar of 0.45 and 0.60 for predicting no change"}}, "warnings": ["There is no Hubbard U, and no spin unless the metal is a magnet, so electrons that pass to the oxide's cations are poorly described."], "work_of_adhesion_J_per_m2": 0.6, "work_to_part_J_per_m2": 0.6, "work_to_part_before_sides_relax_J_per_m2": 0.83, "work_to_part_by_PET_MAD_J_per_m2": 0.27, "given_back_as_sides_relax_J_per_m2": {"film": 0.08, "ceramic": 0.16}, "contact_angle_degrees": 90, "metal_surface_energy_J_per_m2": 0.59, "ceramic_surface_energy_mean_of_both_faces_J_per_m2": 1.4, "first_layer_above_highest_ceramic_atom_angstrom": 2.48, "first_layer_to_nearest_ceramic_atom": {"Sn–Mg": {"least_angstrom": 2.92, "mean_angstrom": 3.36, "film_atoms": 12, "film_atoms_near_the_least": 3, "near_means_within_angstrom": 0.35}, "Sn–O": {"least_angstrom": 2.13, "mean_angstrom": 3.31, "film_atoms": 12, "film_atoms_near_the_least": 1, "near_means_within_angstrom": 0.35}, "Sn–Ti": {"least_angstrom": 3.64, "mean_angstrom": 4.38, "film_atoms": 12, "film_atoms_near_the_least": 1, "near_means_within_angstrom": 0.35}}, "in_the_top_angstrom_of_a_cell_of_the_bare_face": "1 Mg and 3 O", "area_angstrom2": 110.1, "film_principal_strains": [0.0377, -0.0444], "angle_as_laid_between_film_shortest_in_plane_bond_and_face_shortest_repeat_degrees": 0.0, "k_mesh": [3, 2, 1], "electron_barrier_with_HSE06_edges_eV": 1.92, "ceramic_HSE06_gap_on_its_mesh_eV": 5.34, "barrier_range_over_the_middle_atoms_eV": 0.37, "barrier_definition": "The bulk's HSE06 conduction edge, lined up on the electrostatic potential at the slab's middle atoms, less the slab's r²SCAN+rVV10 Fermi level. The range is the span of those atoms' line-ups. That span is between single sites of a thin, relaxed slab, and isn't the mean's error. In 173 test designs the innermost atoms alone moved the mean by at most about 0.25 eV.", "bulk_HSE06_and_r2SCAN_edges_seconds_on_16_CPUs": 20, "crystals": ["MgTiO₃ is indexed in R-3, with a = 5.043 Å, c = 13.833 Å, as DFT relaxed it. It started from the Crystallography Open Database's entry 9003758, which PET-MAD relaxed first."], "structure_relaxed_by_PET_MAD": {"cell_angstrom": [[7.565, 4.368, 0.0], [-10.087, 8.735, 0.0], [0.0, 0.0, 30.238]], "elements": ["Mg", "Mg", "Mg", "Mg", "Mg", "O", "O", "O", "O", "O", "O", "O", "O", "O", "O", "O", "O", "O", "O", "O", "Ti", "Ti", "Ti", "Ti", "Ti", "Ti", "Ti", "Ti", "Ti", "Ti", "O", "O", "O", "O", "O", "O", "O", "O", "O", "O", "O", "O", "O", "O", "O", "Mg", "Mg", "Mg", "Mg", "Mg", "Mg", "Mg", "Mg", "Mg", "Mg", "O", "O", "O", "O", "O", "O", "O", "O", "O", "O", "O", "O", "O", "O", "O", "Ti", "Ti", "Ti", "Ti", "Ti", "Ti", "Ti", "Ti", "Ti", "Ti", "O", "O", "O", "O", "O", "O", "O", "O", "O", "O", "O", "O", "O", "O", "O", "Mg", "Mg", "Mg", "Mg", "Mg", "Sn", "Sn", "Sn", "Sn", "Sn", "Sn", "Sn", "Sn", "Sn", "Sn", "Sn", "Sn", "Sn", "Sn", "Sn", "Sn", "Sn", "Sn", "Sn", "Sn", "Sn", "Sn", "Sn", "Sn", "Sn", "Sn", "Sn", "Sn", "Sn", "Sn", "Sn", "Sn", "Sn", "Sn", "Sn", "Sn", "Sn", "Sn", "Sn", "Sn", "Sn", "Sn", "Sn", "Sn", "Sn", "Sn", "Sn", "Sn"], "positions_angstrom": [[-2.524, 10.188, 5.5], [-0.003, 5.821, 5.5], [-5.046, 5.821, 5.5], [-7.568, 10.188, 5.5], [5.041, 5.821, 5.5], [-1.552, 11.778, 5.79], [0.969, 7.41, 5.79], [-4.074, 7.41, 5.79], [3.491, 3.042, 5.79], [-1.552, 3.042, 5.79], [0.657, 10.236, 5.789], [3.179, 5.868, 5.789], [-1.865, 5.868, 5.789], [-4.386, 10.236, 5.789], [0.657, 1.501, 5.789], [-6.676, 8.552, 5.789], [-4.155, 4.185, 5.789], [-1.633, 8.552, 5.789], [5.932, 4.185, 5.789], [0.888, 4.185, 5.789], [-5.045, 8.733, 6.62], [-2.524, 4.366, 6.62], [-0.002, 8.733, 6.62], [-2.524, 13.101, 6.62], [2.52, 4.366, 6.62], [-7.566, 7.278, 7.114], [2.52, 7.278, 7.114], [-2.523, 7.278, 7.114], [-5.045, 11.646, 7.114], [-0.002, 2.91, 7.114], [-8.52, 8.661, 7.987], [1.566, 8.661, 7.987], [-3.477, 8.661, 7.987], [4.088, 4.294, 7.987], [-0.956, 4.294, 7.987], [-0.721, 10.128, 7.987], [1.8, 5.76, 7.987], [-3.243, 5.76, 7.987], [-5.765, 10.128, 7.987], [-0.721, 1.392, 7.987], [-5.892, 7.413, 7.987], [-3.37, 3.046, 7.987], [-0.848, 7.413, 7.987], [-3.37, 11.781, 7.987], [1.673, 3.046, 7.987], [-2.522, 10.191, 8.915], [-0.0, 5.824, 8.915], [-5.043, 5.824, 8.915], [2.522, 1.456, 8.915], [5.043, 5.824, 8.915], [-5.044, 8.724, 9.483], [-2.515, 4.369, 9.366], [-0.012, 8.75, 9.488], [0.009, -0.011, 9.489], [2.527, 4.371, 9.492], [-4.083, 10.284, 10.399], [-1.612, 5.798, 10.528], [-6.575, 5.891, 10.419], [0.95, 1.549, 10.41], [3.493, 5.923, 10.45], [-1.827, 8.784, 10.407], [0.717, 4.428, 10.438], [-4.183, 4.392, 10.546], [-6.871, 8.786, 10.408], [5.748, 4.464, 10.43], [-1.656, 11.481, 10.41], [0.859, 7.125, 10.401], [-4.189, 7.117, 10.422], [3.379, 2.76, 10.412], [-1.733, 2.899, 10.575], [-7.557, 7.259, 11.297], [2.462, 7.249, 11.308], [-2.542, 7.318, 11.339], [-5.052, 11.601, 11.295], [0.062, 2.912, 11.341], [-2.511, 10.205, 11.784], [-0.001, 5.82, 11.842], [-5.046, 5.84, 11.829], [-7.555, 10.148, 11.774], [5.089, 5.73, 11.797], [-6.002, 7.175, 12.634], [4.117, 7.149, 12.776], [-0.933, 7.202, 12.601], [-3.476, 11.538, 12.598], [1.564, 2.758, 12.619], [-8.247, 8.675, 12.607], [1.82, 8.673, 12.613], [-3.212, 8.696, 12.606], [4.346, 4.308, 12.636], [-0.641, 4.333, 12.673], [-0.881, 10.349, 12.618], [1.679, 5.977, 12.629], [-3.411, 5.989, 12.641], [-5.909, 10.33, 12.582], [-0.865, 1.558, 12.636], [-5.036, 8.733, 13.215], [-2.503, 4.36, 12.036], [-0.006, 8.758, 13.236], [-2.495, 13.063, 13.25], [2.502, 4.316, 13.18], [-2.207, 8.402, 15.989], [-1.332, 11.399, 15.989], [-7.168, 13.1, 16.147], [-0.527, 14.41, 16.038], [-6.35, 15.88, 14.85], [4.469, 9.859, 15.927], [0.823, 7.73, 16.045], [1.592, 10.709, 15.998], [-4.312, 12.179, 15.898], [2.435, 13.659, 16.148], [-3.5, 15.094, 15.904], [-2.632, 17.966, 15.908], [0.241, 6.068, 18.801], [1.106, 8.989, 18.786], [-4.786, 10.486, 18.864], [1.932, 11.908, 18.821], [-3.938, 13.378, 18.714], [-3.126, 16.282, 18.771], [4.984, 11.548, 18.837], [-1.743, 10.093, 18.773], [-0.087, 15.928, 18.855], [-0.922, 13.011, 18.768], [-6.786, 14.525, 18.766], [4.14, 8.649, 18.704], [-2.347, 8.022, 21.804], [-1.506, 10.934, 21.804], [-7.39, 12.39, 21.804], [-0.666, 13.846, 21.804], [-6.55, 15.302, 21.804], [4.378, 9.478, 21.804], [0.805, 8.022, 21.804], [1.646, 10.934, 21.804], [-4.238, 12.39, 21.804], [2.486, 13.846, 21.804], [-3.398, 15.302, 21.804], [-2.557, 18.214, 21.804], [0.175, 5.838, 24.738], [1.015, 8.75, 24.738], [-4.868, 10.206, 24.738], [1.856, 11.662, 24.738], [-4.028, 13.118, 24.738], [-3.187, 16.03, 24.738], [5.008, 11.662, 24.738], [-1.716, 10.206, 24.738], [-0.035, 16.03, 24.738], [-0.876, 13.118, 24.738], [-6.76, 14.574, 24.738], [4.168, 8.75, 24.738]]}, "structure_relaxed_by_DFT": {"cell_angstrom": [[7.565, 4.368, 0.0], [-10.087, 8.735, 0.0], [0.0, 0.0, 30.238]], "elements": ["Mg", "Mg", "Mg", "Mg", "Mg", "O", "O", "O", "O", "O", "O", "O", "O", "O", "O", "O", "O", "O", "O", "O", "Ti", "Ti", "Ti", "Ti", "Ti", "Ti", "Ti", "Ti", "Ti", "Ti", "O", "O", "O", "O", "O", "O", "O", "O", "O", "O", "O", "O", "O", "O", "O", "Mg", "Mg", "Mg", "Mg", "Mg", "Mg", "Mg", "Mg", "Mg", "Mg", "O", "O", "O", "O", "O", "O", "O", "O", "O", "O", "O", "O", "O", "O", "O", "Ti", "Ti", "Ti", "Ti", "Ti", "Ti", "Ti", "Ti", "Ti", "Ti", "O", "O", "O", "O", "O", "O", "O", "O", "O", "O", "O", "O", "O", "O", "O", "Mg", "Mg", "Mg", "Mg", "Mg", "Sn", "Sn", "Sn", "Sn", "Sn", "Sn", "Sn", "Sn", "Sn", "Sn", "Sn", "Sn", "Sn", "Sn", "Sn", "Sn", "Sn", "Sn", "Sn", "Sn", "Sn", "Sn", "Sn", "Sn", "Sn", "Sn", "Sn", "Sn", "Sn", "Sn", "Sn", "Sn", "Sn", "Sn", "Sn", "Sn", "Sn", "Sn", "Sn", "Sn", "Sn", "Sn", "Sn", "Sn", "Sn", "Sn", "Sn", "Sn"], "positions_angstrom": [[-2.524, 10.188, 5.5], [-0.003, 5.821, 5.5], [-5.046, 5.821, 5.5], [-7.568, 10.188, 5.5], [5.041, 5.821, 5.5], [-1.552, 11.778, 5.79], [0.969, 7.41, 5.79], [-4.074, 7.41, 5.79], [3.491, 3.042, 5.79], [-1.552, 3.042, 5.79], [0.657, 10.236, 5.789], [3.179, 5.868, 5.789], [-1.865, 5.868, 5.789], [-4.386, 10.236, 5.789], [0.657, 1.501, 5.789], [-6.676, 8.552, 5.789], [-4.155, 4.185, 5.789], [-1.633, 8.552, 5.789], [5.932, 4.185, 5.789], [0.888, 4.185, 5.789], [-5.045, 8.733, 6.62], [-2.524, 4.366, 6.62], [-0.002, 8.733, 6.62], [-2.524, 13.101, 6.62], [2.52, 4.366, 6.62], [-7.566, 7.278, 7.114], [2.52, 7.278, 7.114], [-2.523, 7.278, 7.114], [-5.045, 11.646, 7.114], [-0.002, 2.91, 7.114], [-8.52, 8.661, 7.987], [1.566, 8.661, 7.987], [-3.477, 8.661, 7.987], [4.088, 4.294, 7.987], [-0.956, 4.294, 7.987], [-0.721, 10.128, 7.987], [1.8, 5.76, 7.987], [-3.243, 5.76, 7.987], [-5.765, 10.128, 7.987], [-0.721, 1.392, 7.987], [-5.892, 7.413, 7.987], [-3.37, 3.046, 7.987], [-0.848, 7.413, 7.987], [-3.37, 11.781, 7.987], [1.673, 3.046, 7.987], [-2.522, 10.191, 8.915], [0.0, 5.824, 8.915], [-5.043, 5.824, 8.915], [2.522, 1.456, 8.915], [5.043, 5.824, 8.915], [-5.04, 8.722, 9.491], [-2.514, 4.364, 9.359], [-0.012, 8.745, 9.494], [0.008, -0.016, 9.497], [2.529, 4.364, 9.496], [-4.081, 10.284, 10.391], [-1.622, 5.794, 10.52], [-6.571, 5.885, 10.41], [0.956, 1.546, 10.391], [3.493, 5.914, 10.423], [-1.83, 8.777, 10.395], [0.71, 4.419, 10.415], [-4.186, 4.39, 10.526], [-6.866, 8.779, 10.399], [5.746, 4.457, 10.409], [-1.651, 11.473, 10.394], [0.851, 7.117, 10.385], [-4.187, 7.114, 10.414], [3.382, 2.753, 10.396], [-1.731, 2.888, 10.554], [-7.558, 7.253, 11.297], [2.468, 7.233, 11.291], [-2.546, 7.322, 11.343], [-5.056, 11.601, 11.299], [0.066, 2.907, 11.337], [-2.514, 10.211, 11.776], [-0.009, 5.817, 11.821], [-5.046, 5.823, 11.817], [-7.558, 10.143, 11.759], [5.097, 5.726, 11.778], [-6.005, 7.158, 12.628], [4.102, 7.135, 12.723], [-0.936, 7.196, 12.587], [-3.467, 11.547, 12.585], [1.566, 2.762, 12.599], [-8.251, 8.67, 12.59], [1.823, 8.66, 12.593], [-3.217, 8.695, 12.598], [4.344, 4.303, 12.611], [-0.652, 4.322, 12.648], [-0.879, 10.341, 12.602], [1.673, 5.963, 12.599], [-3.407, 5.974, 12.642], [-5.913, 10.332, 12.576], [-0.853, 1.547, 12.619], [-5.046, 8.725, 13.188], [-2.506, 4.35, 12.018], [0.0, 8.751, 13.216], [-2.485, 13.059, 13.277], [2.504, 4.321, 13.163], [-2.21, 8.435, 15.847], [-1.338, 11.422, 15.873], [-7.163, 13.129, 16.056], [-0.527, 14.465, 15.888], [-6.381, 15.911, 14.818], [4.462, 9.941, 15.582], [0.816, 7.715, 15.94], [1.569, 10.677, 15.827], [-4.346, 12.195, 15.843], [2.407, 13.662, 16.057], [-3.527, 15.115, 15.644], [-2.651, 17.979, 15.761], [0.249, 6.126, 18.615], [1.133, 9.072, 18.597], [-4.769, 10.578, 18.691], [1.953, 11.966, 18.596], [-3.952, 13.456, 18.557], [-3.116, 16.341, 18.499], [4.977, 11.535, 18.594], [-1.764, 10.068, 18.578], [-0.113, 15.888, 18.629], [-0.933, 12.987, 18.555], [-6.793, 14.551, 18.594], [4.138, 8.661, 18.387], [-2.346, 8.069, 21.52], [-1.506, 10.981, 21.52], [-7.39, 12.436, 21.52], [-0.665, 13.892, 21.52], [-6.549, 15.348, 21.52], [4.378, 9.525, 21.52], [0.806, 8.069, 21.52], [1.646, 10.981, 21.52], [-4.238, 12.436, 21.52], [2.487, 13.892, 21.52], [-3.397, 15.348, 21.52], [-2.557, 18.26, 21.52], [0.175, 5.885, 24.453], [1.016, 8.797, 24.453], [-4.868, 10.253, 24.453], [1.856, 11.708, 24.453], [-4.028, 13.164, 24.453], [-3.187, 16.076, 24.453], [5.008, 11.708, 24.453], [-1.716, 10.253, 24.453], [-0.035, 16.076, 24.453], [-0.875, 13.164, 24.453], [-6.759, 14.62, 24.453], [4.168, 8.797, 24.453]]}, "notes_on_the_results": {"warnings": ["The ceramic's top, from which the height is taken, is at its highest Mg, and 0.38 Å above the bare face's. Of the atoms in its outer 1 Å, 4 of 5 Mg have risen by 0.26 to 0.38 Å, 1 of 15 O has risen by 0.11 Å and 1 of 5 Mg has sunk by 0.88 Å. The rest have kept their heights within 0.1 Å."]}, "run_times": ["search of a film's placings with PET-MAD (148 atoms): 180 s on 16 vCPUs (AMD EPYC).", "r²SCAN+rVV10 relaxation of a slab, 5 runs (48 to 148 atoms): 71 to 544 s each on 16 vCPUs (AMD EPYC, Intel Xeon).", "r²SCAN+rVV10 levels of a slab (148 atoms): 132 s on 16 vCPUs (Intel Xeon)."]}